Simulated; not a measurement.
{"series": "On surfaces of AlF₃, Zn(C₂H₅)₂ hands one C₂H₅ to a metal atom, and leaves with one of the surface's halogen atoms", "what_changes": "the face or the site", "about": "These values are gathered from the members' own records, and the series may have further members that aren't given here. A pair of members is compared in the methods that have both. The methods disagree on it if two put it in opposite orders, each by more than any stated margin, and it's otherwise too close to tell if one is within that margin. Signs are counted likewise. A percentage is null where the mean size is within the margin. Agreement between methods doesn't show that they're right.", "quantities": [{"quantity": "the barrier from the lowest earlier minimum on the surface to the saddle, in eV", "methods_and_checks": ["A model of a step in thermal atomic layer etching. Materials and reagents are varied systematically, so this pair needn't be a known or workable etch. A star marks what is bound to the surface. Each gas is the one written molecule, though some would condense or form dimers, as those of Al and Ga do strongly. Plane-wave PAW DFT on slabs in the DFT code, with no zero-point terms. A learned potential proposed the structures, r²SCAN+rVV10 converged them, and any other method is a single point on those. This sort missed our check against the temperatures at which chlorosilanes begin to exchange Cl for F on fluoride powders, which tests only an order. Over 14 cases, the path's highest point over the free reagent in r²SCAN+rVV10 put 16 of 22 like pairs (73%) in the measured order, where the mark was 75% and chance gives 50%. No other reagent or sort of surface was tested. Si(CH₃)₄, which doesn't react, lay above SiCl₄ on 5 of the 5 fluorides that have both values, where the mark was 5 of 6. No single step's measured barrier was found. RPBE has no dispersion term, so can put a state that dispersion binds, as it does a large adsorbed molecule, far too high. The methods' agreement is therefore also counted without it. A search with twice the effort and another seed led DFT to a highest saddle or a product over 0.1 eV lower in 8 of 28 repeated cases (by up to 1.19 eV), and to another sort of outcome in 3. On bare oxides alone, it found a lower one in 4 of 7. "], "members": [{"member": "amorphous AlF₃", "note": "F* + Zn(C₂H₅)₂ → C₂H₅* + ZnF(C₂H₅). Zn goes to a terminal F of the same Al atom. In r²SCAN+rVV10 this path's own products lie 1.0 eV above the saddle. Its own record lists a doubt. It counts from the gas bound at another site.", "r²SCAN+rVV10": 0.75, "HSE06-D3(BJ)": 0.8, "rev-vdW-DF2": 0.67, "RPBE": 0.56, "ωB97M-V": 0.71}, {"member": "α-AlF₃(01-12) at its fivefold site", "note": "F* + Zn(C₂H₅)₂ → C₂H₅* + ZnF(C₂H₅). Zn goes to a terminal F that isn't bonded to that Al atom. In r²SCAN+rVV10 this path's own products lie 2.5 eV above the saddle. In r²SCAN+rVV10 another proposed path, which wasn't followed, has a saddle 0.2 eV lower. Its own record lists a doubt.", "r²SCAN+rVV10": 0.67, "HSE06-D3(BJ)": 0.67, "rev-vdW-DF2": 0.68, "RPBE": 0.65, "ωB97M-V": 0.64}, {"member": "α-AlF₃(01-12) at its sixfold site", "note": "F* + Zn(C₂H₅)₂ → C₂H₅* + ZnF(C₂H₅). Zn goes to a terminal F of the same Al atom. No path was found."}, {"member": "α-AlF₃(01-12) with one added AlF₃ unit", "note": "F* + Zn(C₂H₅)₂ → C₂H₅* + ZnF(C₂H₅). Zn goes to a terminal F of the same Al atom. In r²SCAN+rVV10 this path's own products lie 0.3 eV above the saddle. Its own record lists a doubt. It counts from the gas bound at another site.", "r²SCAN+rVV10": 1.67, "HSE06-D3(BJ)": 1.5, "rev-vdW-DF2": 1.36, "RPBE": 0.62, "ωB97M-V": 1.6}], "agreement": {"margin": 0.03, "all methods but RPBE": {"on_each_member's_sign": {"agree": 3, "disagree": 0}, "on_each_pair's_order": {"agree": 2, "disagree": 0, "too_close_to_tell": 1}}, "all methods": {"on_each_member's_sign": {"agree": 3, "disagree": 0}, "on_each_pair's_order": {"agree": 1, "disagree": 1, "too_close_to_tell": 1}}, "HSE06-D3(BJ) against r²SCAN+rVV10": {"on_each_member's_sign": {"agree": 3, "disagree": 0}, "on_each_pair's_order": {"agree": 3, "disagree": 0}, "mean_difference": -0.04, "mean_absolute_difference_as_percent_of_the_mean_size": 7.1, "mean_absolute_difference_in_changes_between_members_as_percent_of_their_mean_size": 22.0}, "rev-vdW-DF2 against r²SCAN+rVV10": {"on_each_member's_sign": {"agree": 3, "disagree": 0}, "on_each_pair's_order": {"agree": 2, "disagree": 0, "too_close_to_tell": 1}, "mean_difference": -0.127, "mean_absolute_difference_as_percent_of_the_mean_size": 12.9, "mean_absolute_difference_in_changes_between_members_as_percent_of_their_mean_size": 32.0}, "ωB97M-V against r²SCAN+rVV10": {"on_each_member's_sign": {"agree": 3, "disagree": 0}, "on_each_pair's_order": {"agree": 3, "disagree": 0}, "mean_difference": -0.0467, "mean_absolute_difference_as_percent_of_the_mean_size": 4.5, "mean_absolute_difference_in_changes_between_members_as_percent_of_their_mean_size": 4.0}, "RPBE against r²SCAN+rVV10": {"on_each_member's_sign": {"agree": 3, "disagree": 0}, "on_each_pair's_order": {"agree": 1, "disagree": 1, "too_close_to_tell": 1}, "mean_difference": -0.42, "mean_absolute_difference_as_percent_of_the_mean_size": 40.8, "mean_absolute_difference_in_changes_between_members_as_percent_of_their_mean_size": 103.0}}}, {"quantity": "the largest rise on the whole way from the reactants to the products, any desorption included, in eV", "methods_and_checks": ["A model of a step in thermal atomic layer etching. Materials and reagents are varied systematically, so this pair needn't be a known or workable etch. A star marks what is bound to the surface. Each gas is the one written molecule, though some would condense or form dimers, as those of Al and Ga do strongly. Plane-wave PAW DFT on slabs in the DFT code, with no zero-point terms. A learned potential proposed the structures, r²SCAN+rVV10 converged them, and any other method is a single point on those. This sort missed our check against the temperatures at which chlorosilanes begin to exchange Cl for F on fluoride powders, which tests only an order. Over 14 cases, the path's highest point over the free reagent in r²SCAN+rVV10 put 16 of 22 like pairs (73%) in the measured order, where the mark was 75% and chance gives 50%. No other reagent or sort of surface was tested. Si(CH₃)₄, which doesn't react, lay above SiCl₄ on 5 of the 5 fluorides that have both values, where the mark was 5 of 6. No single step's measured barrier was found. RPBE has no dispersion term, so can put a state that dispersion binds, as it does a large adsorbed molecule, far too high. The methods' agreement is therefore also counted without it. A search with twice the effort and another seed led DFT to a highest saddle or a product over 0.1 eV lower in 8 of 28 repeated cases (by up to 1.19 eV), and to another sort of outcome in 3. On bare oxides alone, it found a lower one in 4 of 7. "], "members": [{"member": "amorphous AlF₃", "note": "F* + Zn(C₂H₅)₂ → C₂H₅* + ZnF(C₂H₅). Zn goes to a terminal F of the same Al atom. In r²SCAN+rVV10 this path's own products lie 1.0 eV above the saddle. In r²SCAN+rVV10 it is the leaving molecule's desorption (with any later settling of the surface), after the exchange, from the most strongly bound state that a separate search found, into which no path was calculated. Along the path alone it's 1.73 eV. Its own record lists a doubt.", "r²SCAN+rVV10": 2.23, "HSE06-D3(BJ)": 2.09, "rev-vdW-DF2": 1.82, "RPBE": 0.92, "ωB97M-V": 2.16}, {"member": "α-AlF₃(01-12) at its fivefold site", "note": "F* + Zn(C₂H₅)₂ → C₂H₅* + ZnF(C₂H₅). Zn goes to a terminal F that isn't bonded to that Al atom. In r²SCAN+rVV10 this path's own products lie 2.5 eV above the saddle. In r²SCAN+rVV10 another proposed path, which wasn't followed, has a saddle 0.2 eV lower. Its path ends far above the lowest product."}, {"member": "α-AlF₃(01-12) at its sixfold site", "note": "F* + Zn(C₂H₅)₂ → C₂H₅* + ZnF(C₂H₅). Zn goes to a terminal F of the same Al atom. No path was found."}, {"member": "α-AlF₃(01-12) with one added AlF₃ unit", "note": "F* + Zn(C₂H₅)₂ → C₂H₅* + ZnF(C₂H₅). Zn goes to a terminal F of the same Al atom. In r²SCAN+rVV10 this path's own products lie 0.3 eV above the saddle. In r²SCAN+rVV10 it is the leaving molecule's desorption (with any later settling of the surface), after the exchange, from the most strongly bound state that a separate search found, into which no path was calculated. Along the path alone it's 2.25 eV. Its own record lists a doubt.", "r²SCAN+rVV10": 2.59, "HSE06-D3(BJ)": 2.44, "rev-vdW-DF2": 2.16, "RPBE": 1.23, "ωB97M-V": 2.54}], "agreement": {"margin": 0.03, "all methods but RPBE": {"on_each_member's_sign": {"agree": 2, "disagree": 0}, "on_each_pair's_order": {"agree": 1, "disagree": 0}}, "all methods": {"on_each_member's_sign": {"agree": 2, "disagree": 0}, "on_each_pair's_order": {"agree": 1, "disagree": 0}}, "HSE06-D3(BJ) against r²SCAN+rVV10": {"on_each_member's_sign": {"agree": 2, "disagree": 0}, "on_each_pair's_order": {"agree": 1, "disagree": 0}, "mean_difference": -0.145, "mean_absolute_difference_as_percent_of_the_mean_size": 6.0, "mean_absolute_difference_in_changes_between_members_as_percent_of_their_mean_size": 2.8}, "rev-vdW-DF2 against r²SCAN+rVV10": {"on_each_member's_sign": {"agree": 2, "disagree": 0}, "on_each_pair's_order": {"agree": 1, "disagree": 0}, "mean_difference": -0.42, "mean_absolute_difference_as_percent_of_the_mean_size": 17.4, "mean_absolute_difference_in_changes_between_members_as_percent_of_their_mean_size": 5.6}, "ωB97M-V against r²SCAN+rVV10": {"on_each_member's_sign": {"agree": 2, "disagree": 0}, "on_each_pair's_order": {"agree": 1, "disagree": 0}, "mean_difference": -0.06, "mean_absolute_difference_as_percent_of_the_mean_size": 2.5, "mean_absolute_difference_in_changes_between_members_as_percent_of_their_mean_size": 5.6}, "RPBE against r²SCAN+rVV10": {"on_each_member's_sign": {"agree": 2, "disagree": 0}, "on_each_pair's_order": {"agree": 1, "disagree": 0}, "mean_difference": -1.33, "mean_absolute_difference_as_percent_of_the_mean_size": 55.4, "mean_absolute_difference_in_changes_between_members_as_percent_of_their_mean_size": 13.9}}}, {"quantity": "the saddle's energy from the gas, in eV", "methods_and_checks": ["A model of a step in thermal atomic layer etching. Materials and reagents are varied systematically, so this pair needn't be a known or workable etch. A star marks what is bound to the surface. Each gas is the one written molecule, though some would condense or form dimers, as those of Al and Ga do strongly. Plane-wave PAW DFT on slabs in the DFT code, with no zero-point terms. A learned potential proposed the structures, r²SCAN+rVV10 converged them, and any other method is a single point on those. This sort missed our check against the temperatures at which chlorosilanes begin to exchange Cl for F on fluoride powders, which tests only an order. Over 14 cases, the path's highest point over the free reagent in r²SCAN+rVV10 put 16 of 22 like pairs (73%) in the measured order, where the mark was 75% and chance gives 50%. No other reagent or sort of surface was tested. Si(CH₃)₄, which doesn't react, lay above SiCl₄ on 5 of the 5 fluorides that have both values, where the mark was 5 of 6. No single step's measured barrier was found. RPBE has no dispersion term, so can put a state that dispersion binds, as it does a large adsorbed molecule, far too high. The methods' agreement is therefore also counted without it. A search with twice the effort and another seed led DFT to a highest saddle or a product over 0.1 eV lower in 8 of 28 repeated cases (by up to 1.19 eV), and to another sort of outcome in 3. On bare oxides alone, it found a lower one in 4 of 7. "], "members": [{"member": "amorphous AlF₃", "note": "F* + Zn(C₂H₅)₂ → C₂H₅* + ZnF(C₂H₅). Zn goes to a terminal F of the same Al atom. In r²SCAN+rVV10 this path's own products lie 1.0 eV above the saddle. Its own record lists a doubt.", "r²SCAN+rVV10": -0.28, "HSE06-D3(BJ)": -0.17, "rev-vdW-DF2": -0.05, "RPBE": 0.84, "ωB97M-V": -0.27}, {"member": "α-AlF₃(01-12) at its fivefold site", "note": "F* + Zn(C₂H₅)₂ → C₂H₅* + ZnF(C₂H₅). Zn goes to a terminal F that isn't bonded to that Al atom. In r²SCAN+rVV10 this path's own products lie 2.5 eV above the saddle. In r²SCAN+rVV10 another proposed path, which wasn't followed, has a saddle 0.2 eV lower. Its own record lists a doubt.", "r²SCAN+rVV10": -0.76, "HSE06-D3(BJ)": -0.55, "rev-vdW-DF2": -0.3, "RPBE": 1.12, "ωB97M-V": -0.68}, {"member": "α-AlF₃(01-12) at its sixfold site", "note": "F* + Zn(C₂H₅)₂ → C₂H₅* + ZnF(C₂H₅). Zn goes to a terminal F of the same Al atom. No path was found."}, {"member": "α-AlF₃(01-12) with one added AlF₃ unit", "note": "F* + Zn(C₂H₅)₂ → C₂H₅* + ZnF(C₂H₅). Zn goes to a terminal F of the same Al atom. In r²SCAN+rVV10 this path's own products lie 0.3 eV above the saddle. Its own record lists a doubt. ", "r²SCAN+rVV10": 0.3, "HSE06-D3(BJ)": 0.33, "rev-vdW-DF2": 0.44, "RPBE": 1.08, "ωB97M-V": 0.33}], "agreement": {"margin": 0.03, "all methods but RPBE": {"on_each_member's_sign": {"agree": 3, "disagree": 0}, "on_each_pair's_order": {"agree": 3, "disagree": 0}}, "all methods": {"on_each_member's_sign": {"agree": 1, "disagree": 2}, "on_each_pair's_order": {"agree": 1, "disagree": 2}}, "HSE06-D3(BJ) against r²SCAN+rVV10": {"on_each_member's_sign": {"agree": 3, "disagree": 0}, "on_each_pair's_order": {"agree": 3, "disagree": 0}, "mean_difference": 0.117, "mean_absolute_difference_as_percent_of_the_mean_size": 26.1, "mean_absolute_difference_in_changes_between_members_as_percent_of_their_mean_size": 17.0}, "rev-vdW-DF2 against r²SCAN+rVV10": {"on_each_member's_sign": {"agree": 3, "disagree": 0}, "on_each_pair's_order": {"agree": 3, "disagree": 0}, "mean_difference": 0.277, "mean_absolute_difference_as_percent_of_the_mean_size": 61.9, "mean_absolute_difference_in_changes_between_members_as_percent_of_their_mean_size": 30.2}, "ωB97M-V against r²SCAN+rVV10": {"on_each_member's_sign": {"agree": 3, "disagree": 0}, "on_each_pair's_order": {"agree": 3, "disagree": 0}, "mean_difference": 0.04, "mean_absolute_difference_as_percent_of_the_mean_size": 9.0, "mean_absolute_difference_in_changes_between_members_as_percent_of_their_mean_size": 6.6}, "RPBE against r²SCAN+rVV10": {"on_each_member's_sign": {"agree": 1, "disagree": 2}, "on_each_pair's_order": {"agree": 1, "disagree": 2}, "mean_difference": 1.26, "mean_absolute_difference_as_percent_of_the_mean_size": 282.1, "mean_absolute_difference_in_changes_between_members_as_percent_of_their_mean_size": 103.8}}}, {"quantity": "the adsorption energy, in eV", "methods_and_checks": ["A model of a step in thermal atomic layer etching. Materials and reagents are varied systematically, so this pair needn't be a known or workable etch. A star marks what is bound to the surface. Each gas is the one written molecule, though some would condense or form dimers, as those of Al and Ga do strongly. Plane-wave PAW DFT on slabs in the DFT code, with no zero-point terms. A learned potential proposed the structures, r²SCAN+rVV10 converged them, and any other method is a single point on those. This sort missed our check against the temperatures at which chlorosilanes begin to exchange Cl for F on fluoride powders, which tests only an order. Over 14 cases, the path's highest point over the free reagent in r²SCAN+rVV10 put 16 of 22 like pairs (73%) in the measured order, where the mark was 75% and chance gives 50%. No other reagent or sort of surface was tested. Si(CH₃)₄, which doesn't react, lay above SiCl₄ on 5 of the 5 fluorides that have both values, where the mark was 5 of 6. No single step's measured barrier was found. RPBE has no dispersion term, so can put a state that dispersion binds, as it does a large adsorbed molecule, far too high. The methods' agreement is therefore also counted without it. A search with twice the effort and another seed led DFT to a highest saddle or a product over 0.1 eV lower in 8 of 28 repeated cases (by up to 1.19 eV), and to another sort of outcome in 3. On bare oxides alone, it found a lower one in 4 of 7. "], "members": [{"member": "amorphous AlF₃", "note": "F* + Zn(C₂H₅)₂ → C₂H₅* + ZnF(C₂H₅). Its own record lists a doubt.", "HSE06-D3(BJ)": -0.97, "rev-vdW-DF2": -0.72, "RPBE": 0.28, "ωB97M-V": -0.98}, {"member": "α-AlF₃(01-12) at its fivefold site", "note": "F* + Zn(C₂H₅)₂ → C₂H₅* + ZnF(C₂H₅). The gas is bound as an adduct, by its Zn to the surface's F. Its own record lists a doubt.", "r²SCAN+rVV10": -1.43, "HSE06-D3(BJ)": -1.22, "rev-vdW-DF2": -0.98, "RPBE": 0.47, "ωB97M-V": -1.32}, {"member": "α-AlF₃(01-12) at its sixfold site", "note": "F* + Zn(C₂H₅)₂ → C₂H₅* + ZnF(C₂H₅).", "r²SCAN+rVV10": -1.41, "HSE06-D3(BJ)": -1.21, "rev-vdW-DF2": -0.99, "RPBE": 0.41, "ωB97M-V": -1.31}, {"member": "α-AlF₃(01-12) with one added AlF₃ unit", "note": "F* + Zn(C₂H₅)₂ → C₂H₅* + ZnF(C₂H₅). The gas is bound as an adduct, by its Zn to the surface's F. Its own record lists a doubt.", "r²SCAN+rVV10": -1.37, "HSE06-D3(BJ)": -1.17, "rev-vdW-DF2": -0.92, "RPBE": 0.54, "ωB97M-V": -1.27}]}, {"quantity": "the reaction energy, in eV", "methods_and_checks": ["A model of a step in thermal atomic layer etching. Materials and reagents are varied systematically, so this pair needn't be a known or workable etch. A star marks what is bound to the surface. Each gas is the one written molecule, though some would condense or form dimers, as those of Al and Ga do strongly. Plane-wave PAW DFT on slabs in the DFT code, with no zero-point terms. A learned potential proposed the structures, r²SCAN+rVV10 converged them, and any other method is a single point on those. This sort missed our check against the temperatures at which chlorosilanes begin to exchange Cl for F on fluoride powders, which tests only an order. Over 14 cases, the path's highest point over the free reagent in r²SCAN+rVV10 put 16 of 22 like pairs (73%) in the measured order, where the mark was 75% and chance gives 50%. No other reagent or sort of surface was tested. Si(CH₃)₄, which doesn't react, lay above SiCl₄ on 5 of the 5 fluorides that have both values, where the mark was 5 of 6. No single step's measured barrier was found. RPBE has no dispersion term, so can put a state that dispersion binds, as it does a large adsorbed molecule, far too high. The methods' agreement is therefore also counted without it. A search with twice the effort and another seed led DFT to a highest saddle or a product over 0.1 eV lower in 8 of 28 repeated cases (by up to 1.19 eV), and to another sort of outcome in 3. On bare oxides alone, it found a lower one in 4 of 7. "], "members": [{"member": "amorphous AlF₃", "note": "F* + Zn(C₂H₅)₂ → C₂H₅* + ZnF(C₂H₅). Its own record lists a doubt.", "r²SCAN+rVV10": 0.69, "HSE06-D3(BJ)": 0.63, "rev-vdW-DF2": 0.59, "RPBE": 0.67, "ωB97M-V": 0.64}, {"member": "α-AlF₃(01-12) at its fivefold site", "note": "F* + Zn(C₂H₅)₂ → C₂H₅* + ZnF(C₂H₅). The surface after is in the lowest form that was found with the ligand on that atom, and not the path's own. Its own record lists a doubt.", "r²SCAN+rVV10": 1.3, "rev-vdW-DF2": 1.26, "RPBE": 1.65, "HSE06-D3(BJ)": 1.32, "ωB97M-V": 1.29}, {"member": "α-AlF₃(01-12) at its sixfold site", "note": "F* + Zn(C₂H₅)₂ → C₂H₅* + ZnF(C₂H₅). The surface after is in the lowest form that was found with the ligand on that atom, and not the path's own.", "r²SCAN+rVV10": 0.75, "rev-vdW-DF2": 0.71, "HSE06-D3(BJ)": 0.74, "ωB97M-V": 0.72}, {"member": "α-AlF₃(01-12) with one added AlF₃ unit", "note": "F* + Zn(C₂H₅)₂ → C₂H₅* + ZnF(C₂H₅). Its own record lists a doubt.", "r²SCAN+rVV10": 0.63, "HSE06-D3(BJ)": 0.57, "rev-vdW-DF2": 0.53, "RPBE": 0.55, "ωB97M-V": 0.59}]}]}